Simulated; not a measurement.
{"formula": "RbPt2Te3", "space_group": "R-3m", "property": "Bader charges", "method": {"name": "r²SCAN+rVV10, with Bader's analysis of the density", "program": "our DFT code", "known_error": "In our tests on over 100 crystals, our DFT code's and VASP's mean charges of an element differed by 0.01 e in the median, and by about 0.3 e at most, in perchlorates, where our DFT code's match a calculation with all the electrons."}, "notes": ["A Bader charge is not an oxidation state: in a salt it's usually smaller, and in an alloy it also counts how the atoms share the space.", "Our own script averages the atoms' charges, and gives any maximum of the density on a bond between two like atoms of a non-metal or metalloid to those atoms.", "The values leave out spin–orbit coupling.", "The remaining notes are on the crystal's structure and ground state.", "Without spin–orbit coupling, a narrow gap in r²SCAN+rVV10 of a compound of Sb, Te, Hg or Tl can be too wide as well as too narrow.", "With spin–orbit coupling a gap in r²SCAN+rVV10 is usually too narrow, so it needn't be nearer the real one than the gap without."], "structure": {"cell": {"a": 7.946, "c": 20.178}, "sites": [["Rb", "6c", 0, 0, 0.2084], ["Pt", "3a", 0, 0, 0], ["Pt", "9e", 0.5, 0, 0], ["Te", "18h", 0.1621, 0.8379, 0.6013]], "relaxed_in": "r²SCAN+rVV10", "starting_structure": "a calculated one, made by putting other elements into a structure from the Materials Project or the Crystallography Open Database and relaxing it with the learned potential PET-OMat"}, "values": {"mean_charges_e": {"Rb": 0.8, "Pt": -0.47, "Te": 0.05}, "mean_basin_volumes_Å3": {"Rb": 28.6, "Pt": 24.1, "Te": 35.7}}, "ground_state": {"method": "r²SCAN+rVV10", "program": "our DFT code", "energy_above_hull_meV_per_atom": 0, "magnetic_order": "none"}, "run_times": {"this_property": ["Our DFT code, r²SCAN+rVV10 single point with Bader charges (12 atoms, 5×5×5 k-mesh): 61 s on 4 vCPUs (Intel Xeon)."]}}